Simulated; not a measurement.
{"material": "amorphous HfO₂", "defect": "interstitial Au", "method": "These results are calculated by density functional theory, in the hybrid HSE06 unless a key names another functional. The film is modelled by 6 periodic cells, with no surface, which were chosen from 12 for a low energy and a wide gap. First the learned potential PET-MAD-S 1.6 quenched them from the melt at about 70 K/ps, with springs to keep hot anions from pairing. r²SCAN then aged each by keeping whichever of over 100 local disturbances lowered it, and r²SCAN+rVV10 relaxed it to zero stress. Plain r²SCAN then relaxed its atoms once more. Each site is a random hollow of a cell. The film only relaxes about the defect, and isn't melted or annealed with it, so an impurity that was there during growth may be bonded otherwise. The search can move the defect by a bond or more, and to another place at each charge. Our plane-wave PAW DFT code relaxed each charge at fixed volume and spin, first in r²SCAN (500 eV) from distorted starts and from the neighbouring charges' structures, and then in HSE06 (450 eV) from the best of those, at Γ. Spin–orbit coupling and zero-point motion are left out. Charged cells have Kumagai and Oba's correction, and vertical levels that of Gake et al., both in our own code, with the film's dielectric constants from perturbation theory in r²SCAN, at Γ in one to three of its cells.", "known_error": "In our tests, mostly on vacancies, H and main-group guests in oxides and nitrides, a site's thermodynamic level in HSE06 moved by 0.05 eV in VASP at the same structures (root mean square), by 0.2 in a cell four times as large, and by 0.2 with 60% more starts, which moved a mean of six sites by 0.1. Most hardly moved, and a few by 1 eV or more. Those starts moved HSE06's vertical levels by 0.4 eV, and formation energies in both HSE06 and r²SCAN by 0.2, apart from two sites in Si₃N₄. Where we compared them, HSE06's gaps of such cells lay from about 1.5 eV under measured ones (SiO₂ and AlN) to about 1 over (Nb₂O₅), so whether a level near an edge is in a real film's gap isn't settled.", "check_against_measurements": "In HSE06, eleven vertical levels in amorphous oxides were 0.9 eV from measured absorption, photoemission and detrapping energies (root mean square), which misses our bar of 0.6, though an absorption also has the attraction that these leave out. The error in a change was 1.2 eV, against 2.1 for predicting none. HSE06's thermodynamic levels in two silicate glasses failed against redox potentials in melts: under 80% of pairs were in order, and changes were worse than predicting none. A melt compensates each charge and these cells don't, and the errors follow the defect's charge, by about 1 eV for each unit.", "definitions": "A level is the Fermi level at which two relaxed charges are equal in energy, whatever barrier lies between them. A vertical level keeps the atoms of its first charge, and has no attraction between electron and hole. Each method's edges are its own highest filled and lowest empty levels of the same cell with nothing added. They can be tail states, and they and the film's own traps can lie on the miscoordinated atoms that a fast quench leaves. U is the level at which a charge gains an electron less that at which it loses one. It is given only at sites where every carrier is on or beside the defect, and the spin on the Au changes in both steps with no bond between anions made or broken, so its mean needn't be the difference of the mean levels. A carrier counts as spread if under about half of it lies in a sphere of 15 atoms' volume. So small a cell can't hold a shallow, hydrogen-like state. A state with no unpaired electron is spin-restricted. Each method has its own state of each charge, which is the lowest that it found, except that one with a spread carrier has to be 0.7 eV lower to count, and one with a carrier trapped elsewhere 0.5 eV. Charges that weren't tried can be lower, as the film itself can trap further carriers. A bond is any contact within 0.45 Å of the covalent radii's sum that no third atom bridges at over 80°. Formation energies have the Fermi level at the method's own valence edge, and exchange atoms with fcc Au. They leave out what the glass itself gained, where undoing the defect shows a gain. If the Au held all the change, its formal valence would be the charge.", "charges_tried": ["+3", "+2", "+1", "0", "−1"], "sites": 5, "further_sites_left_out_as_their_cells_began_to_crystallise_in_the_search": ["site 2 of 6"], "levels": [{"charges": "+3/+2", "above_valence_edge_in_hse06_ev": {"mean": 1.7, "standard_deviation": 0.47, "sites": 5}, "below_conduction_edge_in_hse06_ev": {"mean": 3.96, "standard_deviation": 0.54, "sites": 5}, "above_valence_edge_by_site_in_hse06_ev": [1.97, 0.9, 1.75, 1.75, 2.12], "above_valence_edge_in_r2scan_ev": {"mean": 0.96, "standard_deviation": 0.44, "sites": 5}}, {"charges": "+2/+1", "above_valence_edge_in_hse06_ev": {"mean": 1.22, "standard_deviation": 0.24, "sites": 5}, "below_conduction_edge_in_hse06_ev": {"mean": 4.44, "standard_deviation": 0.32, "sites": 5}, "above_valence_edge_by_site_in_hse06_ev": [1.28, 0.98, 1.45, 0.96, 1.42], "above_valence_edge_in_r2scan_ev": {"mean": 0.51, "standard_deviation": 0.24, "sites": 5}}, {"charges": "+1/0", "above_valence_edge_in_hse06_ev": {"mean": 3.82, "standard_deviation": 0.31, "sites": 5}, "below_conduction_edge_in_hse06_ev": {"mean": 1.83, "standard_deviation": 0.24, "sites": 5}, "above_valence_edge_by_site_in_hse06_ev": [3.79, 4.29, 3.69, 3.87, 3.46], "above_valence_edge_in_r2scan_ev": {"mean": 2.91, "standard_deviation": 0.34, "sites": 5}}, {"charges": "0/−1", "above_valence_edge_in_hse06_ev": {"mean": 2.97, "standard_deviation": 0.48, "sites": 5}, "below_conduction_edge_in_hse06_ev": {"mean": 2.68, "standard_deviation": 0.47, "sites": 5}, "above_valence_edge_by_site_in_hse06_ev": [2.97, 3.24, 3.35, 3.14, 2.15], "above_valence_edge_in_r2scan_ev": {"mean": 2.14, "standard_deviation": 0.45, "sites": 5}}, {"charges": "+3/+1", "above_valence_edge_in_hse06_ev": {"mean": 1.46, "standard_deviation": 0.33, "sites": 5}, "below_conduction_edge_in_hse06_ev": {"mean": 4.2, "standard_deviation": 0.4, "sites": 5}, "above_valence_edge_by_site_in_hse06_ev": [1.62, 0.94, 1.6, 1.35, 1.77], "above_valence_edge_in_r2scan_ev": {"mean": 0.74, "standard_deviation": 0.3, "sites": 5}}, {"charges": "+1/−1", "above_valence_edge_in_hse06_ev": {"mean": 3.4, "standard_deviation": 0.36, "sites": 5}, "below_conduction_edge_in_hse06_ev": {"mean": 2.26, "standard_deviation": 0.33, "sites": 5}, "above_valence_edge_by_site_in_hse06_ev": [3.38, 3.77, 3.52, 3.5, 2.81], "above_valence_edge_in_r2scan_ev": {"mean": 2.53, "standard_deviation": 0.37, "sites": 5}}], "vertical_levels": [{"from_charge": "+3", "to_charge": "+2", "above_valence_edge_in_hse06_ev": {"mean": 3.27, "standard_deviation": 0.44, "sites": 5}, "below_conduction_edge_in_hse06_ev": {"mean": 2.38, "standard_deviation": 0.5, "sites": 5}, "above_valence_edge_by_site_in_hse06_ev": [3.35, 2.57, 3.25, 3.42, 3.78]}, {"from_charge": "+2", "to_charge": "+3", "above_valence_edge_in_hse06_ev": {"mean": 0.27, "standard_deviation": 0.46, "sites": 5}, "below_conduction_edge_in_hse06_ev": {"mean": 5.38, "standard_deviation": 0.53, "sites": 5}, "above_valence_edge_by_site_in_hse06_ev": [0.68, -0.4, 0.33, 0.06, 0.7], "notes_on_hse06": ["At 1 of the 5 sites it lies within the valence band."]}, {"from_charge": "+2", "to_charge": "+1", "above_valence_edge_in_hse06_ev": {"mean": 3.09, "standard_deviation": 0.46, "sites": 5}, "below_conduction_edge_in_hse06_ev": {"mean": 2.57, "standard_deviation": 0.53, "sites": 5}, "above_valence_edge_by_site_in_hse06_ev": [3.47, 2.4, 3.16, 2.89, 3.52]}, {"from_charge": "+1", "to_charge": "+2", "above_valence_edge_in_hse06_ev": {"mean": -0.02, "standard_deviation": 0.12, "sites": 4}, "below_conduction_edge_in_hse06_ev": {"mean": 5.66, "standard_deviation": 0.11, "sites": 4}, "above_valence_edge_by_site_in_hse06_ev": [0.07, -0.01, -0.2, null, 0.04], "notes_on_hse06": ["At 2 of the 5 sites it lies within the valence band.", "At 1 of the 5 sites there is no value, as a carrier lay away from the defect, the orbital nearest the gap wasn't the defect's, the changed state wasn't found on it, or a calculation failed. The mean leaves such sites out."]}, {"from_charge": "+1", "to_charge": "0", "above_valence_edge_in_hse06_ev": {"mean": 5.37, "standard_deviation": 0.29, "sites": 3}, "below_conduction_edge_in_hse06_ev": {"mean": 0.26, "standard_deviation": 0.21, "sites": 3}, "above_valence_edge_by_site_in_hse06_ev": [5.49, null, 5.04, 5.58, null], "notes_on_hse06": ["At 2 of the 5 sites there is no value, as a carrier lay away from the defect, the orbital nearest the gap wasn't the defect's, the changed state wasn't found on it, or a calculation failed. The mean leaves such sites out."]}, {"from_charge": "0", "to_charge": "+1", "above_valence_edge_in_hse06_ev": {"mean": 2.09, "standard_deviation": 0.39, "sites": 5}, "below_conduction_edge_in_hse06_ev": {"mean": 3.56, "standard_deviation": 0.38, "sites": 5}, "above_valence_edge_by_site_in_hse06_ev": [2.06, 2.31, 2.41, 2.25, 1.43]}, {"from_charge": "0", "to_charge": "−1", "above_valence_edge_in_hse06_ev": {"mean": 4.15, "standard_deviation": 0.4, "sites": 5}, "below_conduction_edge_in_hse06_ev": {"mean": 1.5, "standard_deviation": 0.39, "sites": 5}, "above_valence_edge_by_site_in_hse06_ev": [3.99, 4.41, 4.51, 4.33, 3.52]}, {"from_charge": "−1", "to_charge": "0", "above_valence_edge_in_hse06_ev": {"mean": 1.87, "standard_deviation": 0.53, "sites": 5}, "below_conduction_edge_in_hse06_ev": {"mean": 3.79, "standard_deviation": 0.51, "sites": 5}, "above_valence_edge_by_site_in_hse06_ev": [1.96, 2.15, 2.22, 2.07, 0.94]}], "u_by_charge_in_hse06_ev": {"+2": {"mean": -0.48, "standard_deviation": 0.37, "sites": 5}, "+1": {"mean": 2.6, "standard_deviation": 0.51, "sites": 5}, "0": {"mean": -0.85, "standard_deviation": 0.36, "sites": 5}}, "states_in_hse06": [{"charge": "+3", "sites_by_where_its_carriers_lie": {"on or beside the defect": 5}, "sites_where_it_is_the_lowest_of_the_charges_tried_somewhere_in_the_gap": 5, "sites_by_unpaired_electrons": {"0": 5}, "bonds_of_the_added_Au": {"O": {"mean_number": 4.0, "mean_length_angstrom": 1.99}}, "formation_energy_in_r2scan_ev": {"mean": -1.04, "standard_deviation": 0.84, "sites": 5}}, {"charge": "+2", "sites_by_where_its_carriers_lie": {"on or beside the defect": 5}, "sites_where_it_is_the_lowest_of_the_charges_tried_somewhere_in_the_gap": 1, "sites_by_unpaired_electrons": {"1": 5}, "sites_by_element_with_most_spin": {"Au": 5}, "spin_on_the_added_Au_where_the_state_has_unpaired_electrons": {"mean": 0.5, "standard_deviation": 0.02, "sites": 5}, "bonds_of_the_added_Au": {"O": {"mean_number": 3.8, "mean_length_angstrom": 2.14}, "Hf": {"mean_number": 0.2, "mean_length_angstrom": 2.88}}, "formation_energy_in_r2scan_ev": {"mean": -0.08, "standard_deviation": 1.03, "sites": 5}}, {"charge": "+1", "sites_by_where_its_carriers_lie": {"on or beside the defect": 5}, "sites_where_it_is_the_lowest_of_the_charges_tried_somewhere_in_the_gap": 5, "sites_by_unpaired_electrons": {"0": 5}, "bonds_of_the_added_Au": {"O": {"mean_number": 2.2, "mean_length_angstrom": 2.04}, "Hf": {"mean_number": 0.8, "mean_length_angstrom": 2.87}}, "formation_energy_in_r2scan_ev": {"mean": 0.43, "standard_deviation": 1.03, "sites": 5}}, {"charge": "0", "sites_by_where_its_carriers_lie": {"on or beside the defect": 5}, "sites_where_it_is_the_lowest_of_the_charges_tried_somewhere_in_the_gap": 0, "sites_by_unpaired_electrons": {"1": 5}, "sites_by_element_with_most_spin": {"Au": 5}, "spin_on_the_added_Au_where_the_state_has_unpaired_electrons": {"mean": 0.39, "standard_deviation": 0.05, "sites": 5}, "bonds_of_the_added_Au": {"Hf": {"mean_number": 2.0, "mean_length_angstrom": 2.84}, "O": {"mean_number": 1.6, "mean_length_angstrom": 2.28}}, "formation_energy_in_r2scan_ev": {"mean": 3.34, "standard_deviation": 0.97, "sites": 5}}, {"charge": "−1", "sites_by_where_its_carriers_lie": {"on or beside the defect": 5}, "sites_where_it_is_the_lowest_of_the_charges_tried_somewhere_in_the_gap": 5, "sites_by_unpaired_electrons": {"0": 5}, "bonds_of_the_added_Au": {"Hf": {"mean_number": 3.0, "mean_length_angstrom": 2.82}, "O": {"mean_number": 0.8, "mean_length_angstrom": 2.3}}, "formation_energy_in_r2scan_ev": {"mean": 5.49, "standard_deviation": 1.15, "sites": 5}}], "film": {"cells": 6, "atoms_in_a_cell": {"Hf": 36, "O": 72}, "atoms_of_all_its_cells_by_number_of_bonds_in_r2scan": {"Hf": {"5": 4, "6": 77, "7": 113, "8": 20, "9": 2}, "O": {"2": 9, "3": 265, "4": 152, "5": 6}}, "density_in_r2scan_rvv10_g_per_cm3": 9.64, "static_dielectric_constant_in_r2scan": 19.14, "electronic_dielectric_constant_in_r2scan": 4.52, "gap_in_hse06_ev": 5.62, "gap_in_r2scan_ev": 4.49, "cells_found_to_trap_one_hole_stably_with_nothing_added_in_hse06": "6 of 6", "level_of_that_hole_above_valence_edge_in_hse06_ev": {"mean": 1.0, "standard_deviation": 0.14, "sites": 6}, "cells_found_to_trap_one_electron_stably_with_nothing_added_in_hse06": "5 of 5", "level_of_that_electron_above_valence_edge_in_hse06_ev": {"mean": 5.04, "standard_deviation": 0.13, "sites": 5}}, "run_times": ["a batch of r²SCAN relaxations in our DFT code, 189 runs (108 to 109 atoms): 16 to 950 s each on 16 vCPUs (AMD EPYC, Intel Xeon).", "a batch of HSE06 relaxations in our DFT code, 48 runs (108 to 109 atoms): 52 to 713 s each on 16 vCPUs (AMD EPYC).", "a batch of HSE06 single points in our DFT code, 6 runs (109 atoms): 620 to 813 s each on 16 vCPUs (AMD EPYC)."]}